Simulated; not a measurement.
{"material": "amorphous Si₀.₉B₀.₁O₁.₉₅ on InAs", "family": "amorphous insulators on silicon, germanium and other cubic channels", "design": {"channel": "InAs", "host": "Si", "guest": "B", "share": 0.1, "nitrogen": 0}, "what": "one cell of amorphous Si₀.₉B₀.₁O₁.₉₅", "formula": "B4O78Si36", "method": "Quenched from the melt with the learned potential PET-MAD, which also gave the vibrations, and relaxed with its cell in r²SCAN (our DFT code). The gap with vibrations is from one snapshot, so its difference from the gap at rest is noisy. A gap is at Γ. It passes over one filled level for every 20 anions, and up to as many empty ones that are spread over fewer than ten atoms. The optical permittivity is from r²SCAN in VASP.", "check_against_measurements": {"summary": "This method failed its check, against internal photoemission from one group on 12 channels and photoemission from seven groups on silicon. Between channels, a change in the insulator's conduction edge over the channel's valence edge was 0.68 eV off (root mean square), where 0.5 was allowed and predicting no change gives 0.70. A change of insulator was 0.69 eV off for electrons, against 0.64, and 0.87 for holes, against 0.92. Without silica, both were about twice as far off as predicting no change. Against internal photoemission, the conduction edges of insulators other than silica lay 0.5 eV too low on silicon, on average, and 0.5 eV too high on germanium. Barriers for holes were 0.7 eV too high on average, and Al₂O₃'s and HfO₂'s on silicon 0.9 to 2.3 eV too high. Nine of the alloy channels weren't compared, SiGe among them. The channel's gap, which the barrier for electrons subtracts, is unchecked, as are the density, the permittivity and the bonds.", "properties": {}}, "caveats": ["By our own rule, a cell is partly crystallised if its cations' strongest Bragg peak is over half a perfect crystal's. Glassy ones have 0.15 to 0.4 of it, and some lie between.", "The hybrid's gaps of these glasses can miss those of real films by about 2 eV either way. Silica's is 9.9 eV against a measured 8.9 (Afanas'ev and Stesmans, 2000)."], "quench_ps": 13.8, "partly_crystallised": false, "density_g_cm3": 2.206, "optical_permittivity_zz": 2.143, "gap_ev": {"r2scan": 6.359, "hse06": 7.468, "dielectric_dependent_pbe0": 10.528, "dielectric_dependent_pbe0_with_vibrations": 10.161}, "cations": {"B": {"anions_around": 3.0, "median_bond_angstrom": 1.371}, "Si": {"anions_around": 4.0, "median_bond_angstrom": 1.625}}, "largest_force_left_ev_angstrom": 0.058, "structure_from_learned_potential": {"lattice_angstrom": [[11.986, 0.0, 0.0], [0.0, 11.986, 0.0], [0.0, 0.0, 11.986]], "sites_fractional": [["O", 0.1914, 0.4561, 0.0738], ["Si", 0.9711, 0.5262, 0.3954], ["O", 0.0906, 0.3379, 0.6681], ["O", 0.8034, 0.172, 0.0848], ["O", 0.7404, 0.3391, 0.5414], ["O", 0.0083, 0.2512, 0.2037], ["Si", 0.166, 0.2262, 0.6539], ["B", 0.7642, 0.0845, 0.6482], ["O", 0.7845, 0.3009, 0.2439], ["O", 0.1401, 0.5528, 0.6108], ["O", 0.0634, 0.6839, 0.764], ["Si", 0.1264, 0.4221, 0.9596], ["Si", 0.901, 0.8561, 0.9861], ["O", 0.6852, 0.1229, 0.7217], ["Si", 0.9842, 0.5852, 0.8179], ["Si", 0.3803, 0.0164, 0.9372], ["Si", 0.4297, 0.0164, 0.712], ["Si", 0.0702, 0.7128, 0.0955], ["Si", 0.8018, 0.2269, 0.4976], ["O", 0.2036, 0.7873, 0.4063], ["O", 0.625, 0.7806, 0.8679], ["O", 0.6394, 0.4909, 0.6725], ["Si", 0.0443, 0.4573, 0.6252], ["O", 0.9028, 0.2483, 0.4097], ["B", 0.5657, 0.5781, 0.6867], ["O", 0.3333, 0.9425, 0.4803], ["O", 0.3449, 0.57, 0.1797], ["Si", 0.8571, 0.9029, 0.5502], ["Si", 0.6912, 0.1182, 0.856], ["O", 0.8615, 0.9676, 0.0477], ["O", 0.9024, 0.8832, 0.8534], ["O", 0.009, 0.1188, 0.0251], ["O", 0.5547, 0.5197, 0.1823], ["O", 0.9664, 0.6216, 0.094], ["Si", 0.9821, 0.9069, 0.748], ["Si", 0.202, 0.0047, 0.7891], ["O", 0.9354, 0.9959, 0.485], ["O", 0.2484, 0.0005, 0.9157], ["O", 0.3529, 0.5452, 0.9572], ["O", 0.4506, 0.0838, 0.5991], ["Si", 0.4406, 0.5164, 0.2583], ["Si", 0.2289, 0.8603, 0.5183], ["O", 0.5034, 0.619, 0.5978], ["O", 0.9431, 0.4385, 0.2977], ["O", 0.5905, 0.4221, 0.9853], ["O", 0.1112, 0.9049, 0.7877], ["O", 0.7619, 0.9745, 0.6162], ["O", 0.9863, 0.7809, 0.4076], ["O", 0.3666, 0.2058, 0.2177], ["Si", 0.6159, 0.532, 0.0601], ["O", 0.5229, 0.9204, 0.7312], ["O", 0.603, 0.2576, 0.1228], ["O", 0.5201, 0.3156, 0.6157], ["O", 0.549, 0.2409, 0.3487], ["O", 0.5202, 0.0293, 0.3983], ["O", 0.2199, 0.4006, 0.8636], ["O", 0.0427, 0.3241, 0.9932], ["O", 0.9841, 0.4498, 0.5058], ["Si", 0.6119, 0.1215, 0.3627], ["Si", 0.4712, 0.5388, 0.4913], ["O", 0.0936, 0.7571, 0.2198], ["O", 0.0265, 0.8157, 0.0193], ["Si", 0.3137, 0.4967, 0.8357], ["O", 0.8246, 0.1215, 0.8857], ["O", 0.9545, 0.5005, 0.7173], ["B", 0.886, 0.7317, 0.43], ["O", 0.2935, 0.2713, 0.6342], ["O", 0.615, 0.2173, 0.9089], ["O", 0.0858, 0.5936, 0.3667], ["O", 0.428, 0.0888, 0.8288], ["O", 0.8413, 0.1613, 0.6083], ["O", 0.1718, 0.1347, 0.7559], ["O", 0.3887, 0.0794, 0.0535], ["O", 0.417, 0.2863, 0.0141], ["O", 0.5804, 0.4625, 0.4661], ["Si", 0.7147, 0.2073, 0.1759], ["Si", 0.3933, 0.3631, 0.6369], ["Si", 0.6246, 0.396, 0.5752], ["Si", 0.1774, 0.6586, 0.6884], ["O", 0.0589, 0.5257, 0.9114], ["O", 0.8061, 0.8025, 0.4732], ["Si", 0.4087, 0.0564, 0.473], ["Si", 0.0973, 0.7282, 0.35], ["O", 0.5714, 0.6379, 0.9896], ["Si", 0.2737, 0.5638, 0.0668], ["O", 0.6765, 0.0982, 0.2468], ["Si", 0.0367, 0.0403, 0.565], ["O", 0.4539, 0.9029, 0.9387], ["O", 0.191, 0.6699, 0.0514], ["O", 0.4037, 0.3932, 0.3065], ["Si", 0.4171, 0.2591, 0.328], ["Si", 0.5542, 0.2938, 0.0027], ["O", 0.6482, 0.9973, 0.8993], ["Si", 0.8775, 0.0942, 0.0076], ["O", 0.2041, 0.2097, 0.0804], ["O", 0.873, 0.6168, 0.8876], ["O", 0.3593, 0.1761, 0.4237], ["O", 0.2711, 0.6078, 0.7712], ["O", 0.2279, 0.7622, 0.6166], ["O", 0.3037, 0.9646, 0.7072], ["O", 0.8713, 0.6194, 0.4135], ["Si", 0.0688, 0.2255, 0.0826], ["O", 0.7518, 0.5513, 0.0706], ["O", 0.3996, 0.4285, 0.7568], ["O", 0.4433, 0.5942, 0.3712], ["Si", 0.3397, 0.2, 0.0886], ["O", 0.7075, 0.1406, 0.4536], ["Si", 0.5654, 0.8989, 0.8589], ["B", 0.582, 0.676, 0.8827], ["O", 0.8132, 0.7622, 0.0278], ["O", 0.1026, 0.1584, 0.5522], ["O", 0.9832, 0.0315, 0.6916], ["Si", 0.9134, 0.3074, 0.2863], ["O", 0.131, 0.9452, 0.5505], ["O", 0.3723, 0.4564, 0.5389], ["O", 0.5492, 0.6168, 0.7921], ["O", 0.9313, 0.8346, 0.6442], ["Si", 0.8495, 0.6318, 0.0226]]}, "structure_after_r2scan": {"lattice_angstrom": [[11.85, -0.265, 0.417], [-0.265, 12.063, 0.31], [0.417, 0.31, 12.152]], "sites_fractional": [["O", 0.1805, 0.4588, 0.0674], ["Si", 0.9728, 0.5281, 0.4133], ["O", 0.0837, 0.3241, 0.6772], ["O", 0.8156, 0.1775, 0.0901], ["O", 0.7522, 0.3493, 0.5512], ["O", 0.0146, 0.2665, 0.2065], ["Si", 0.1652, 0.2202, 0.6597], ["B", 0.7729, 0.0806, 0.6513], ["O", 0.796, 0.3252, 0.2297], ["O", 0.1503, 0.5374, 0.6201], ["O", 0.0653, 0.6742, 0.7563], ["Si", 0.1209, 0.4228, 0.9575], ["Si", 0.8947, 0.8566, 0.998], ["O", 0.7066, 0.1205, 0.7347], ["Si", 0.9796, 0.5774, 0.8179], ["Si", 0.3671, 0.0103, 0.9394], ["Si", 0.4277, 0.0202, 0.7165], ["Si", 0.0684, 0.7145, 0.0904], ["Si", 0.7989, 0.2364, 0.5015], ["O", 0.1887, 0.8099, 0.3949], ["O", 0.6206, 0.7878, 0.8603], ["O", 0.6444, 0.5071, 0.6562], ["Si", 0.0448, 0.4454, 0.6355], ["O", 0.895, 0.2551, 0.4014], ["B", 0.5706, 0.5921, 0.6606], ["O", 0.3328, 0.9425, 0.481], ["O", 0.3335, 0.5669, 0.1709], ["Si", 0.8539, 0.8964, 0.5633], ["Si", 0.7069, 0.111, 0.8668], ["O", 0.8559, 0.963, 0.0622], ["O", 0.8899, 0.8859, 0.8671], ["O", 0.0155, 0.1114, 0.0482], ["O", 0.5392, 0.5082, 0.1541], ["O", 0.9626, 0.6208, 0.0904], ["Si", 0.9711, 0.905, 0.7566], ["Si", 0.1968, 0.9943, 0.7953], ["O", 0.9419, 0.9885, 0.4928], ["O", 0.2343, 0.9887, 0.921], ["O", 0.3524, 0.5515, 0.9471], ["O", 0.4423, 0.0882, 0.5996], ["Si", 0.4291, 0.5085, 0.2417], ["Si", 0.2208, 0.8615, 0.5106], ["O", 0.511, 0.6219, 0.5691], ["O", 0.9509, 0.4522, 0.3101], ["O", 0.6026, 0.412, 0.967], ["O", 0.0995, 0.8978, 0.791], ["O", 0.7592, 0.9723, 0.6227], ["O", 0.9698, 0.7844, 0.3886], ["O", 0.3755, 0.1871, 0.2196], ["Si", 0.6157, 0.5214, 0.0371], ["O", 0.5284, 0.9368, 0.7349], ["O", 0.6153, 0.2613, 0.1225], ["O", 0.5254, 0.3234, 0.6203], ["O", 0.5434, 0.253, 0.3449], ["O", 0.5197, 0.0405, 0.4027], ["O", 0.217, 0.4118, 0.8583], ["O", 0.0476, 0.3114, 0.991], ["O", 0.9902, 0.4433, 0.5175], ["Si", 0.611, 0.1415, 0.3723], ["Si", 0.4836, 0.5353, 0.4724], ["O", 0.096, 0.7515, 0.2115], ["O", 0.0226, 0.8207, 0.022], ["Si", 0.3174, 0.5075, 0.8277], ["O", 0.8384, 0.1149, 0.8996], ["O", 0.9515, 0.4886, 0.7267], ["B", 0.879, 0.7273, 0.4426], ["O", 0.2943, 0.2744, 0.6432], ["O", 0.63, 0.2068, 0.9161], ["O", 0.0864, 0.6071, 0.3826], ["O", 0.4187, 0.0898, 0.83], ["O", 0.8485, 0.1581, 0.5952], ["O", 0.1686, 0.1227, 0.7584], ["O", 0.3719, 0.0668, 0.0548], ["O", 0.4293, 0.2731, 0.0173], ["O", 0.5965, 0.4637, 0.4563], ["Si", 0.7274, 0.2237, 0.1775], ["Si", 0.3969, 0.368, 0.6374], ["Si", 0.6335, 0.4065, 0.5721], ["Si", 0.1818, 0.651, 0.6814], ["O", 0.043, 0.5168, 0.9145], ["O", 0.8031, 0.7931, 0.4971], ["Si", 0.4041, 0.06, 0.4777], ["Si", 0.0898, 0.7382, 0.3432], ["O", 0.5818, 0.6194, 0.9536], ["Si", 0.2685, 0.5666, 0.0583], ["O", 0.6927, 0.1208, 0.2654], ["Si", 0.0383, 0.0382, 0.5697], ["O", 0.4425, 0.9009, 0.9385], ["O", 0.1894, 0.6725, 0.0404], ["O", 0.3853, 0.3841, 0.293], ["Si", 0.4102, 0.2545, 0.3232], ["Si", 0.5676, 0.2849, 0.0025], ["O", 0.6478, 0.992, 0.9092], ["Si", 0.884, 0.091, 0.0218], ["O", 0.2092, 0.2126, 0.0924], ["O", 0.8723, 0.6236, 0.8873], ["O", 0.3498, 0.1741, 0.4271], ["O", 0.2794, 0.6184, 0.7618], ["O", 0.2256, 0.7548, 0.598], ["O", 0.3041, 0.9552, 0.7182], ["O", 0.8704, 0.6129, 0.4439], ["Si", 0.0734, 0.2242, 0.0908], ["O", 0.7474, 0.5413, 0.0657], ["O", 0.4023, 0.4412, 0.7474], ["O", 0.4522, 0.5796, 0.3502], ["Si", 0.3425, 0.1882, 0.0948], ["O", 0.6881, 0.1643, 0.4718], ["Si", 0.5614, 0.9031, 0.8602], ["B", 0.5862, 0.6791, 0.8555], ["O", 0.8067, 0.7546, 0.0385], ["O", 0.1112, 0.1563, 0.5566], ["O", 0.9757, 0.029, 0.6956], ["Si", 0.9178, 0.325, 0.2837], ["O", 0.1299, 0.9429, 0.5608], ["O", 0.3815, 0.4516, 0.5299], ["O", 0.5536, 0.6436, 0.7571], ["O", 0.9204, 0.8313, 0.6609], ["Si", 0.8479, 0.6298, 0.0222]]}, "run_times": ["r²SCAN and HSE06 on the channel's crystal in our DFT code (8 atoms): 52 s on 16 vCPUs (AMD EPYC).", "melt, quench and vibrations of the glass with PET-MAD, 6 runs (118 atoms): 2,269 to 2,342 s each on 4 vCPUs (AMD EPYC).", "r²SCAN relaxation of the glass in our DFT code, 6 runs (118 atoms): 123 to 298 s each on 16 vCPUs (AMD EPYC).", "levels of the glass in our DFT code, once with HSE06 and twice with dielectric-dependent PBE0, 6 runs (118 atoms): 240 to 403 s each on 16 vCPUs (AMD EPYC, Intel Xeon).", "melt and quench of the insulator on the channel with PET-MAD, 10 runs (274 atoms): 779 to 1,994 s each on 16 vCPUs (AMD EPYC, Intel Xeon).", "r²SCAN relaxation of the stack in our DFT code, 10 runs (274 atoms): 338 to 673 s each on 16 vCPUs (AMD EPYC, Intel Xeon)."]}